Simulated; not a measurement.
{"formula": "CuWO3F2", "space_group": "P2_1/m", "property": "refractive index and optical absorption", "method": {"name": "r²SCAN by independent particles, moved to HSE06's gap, without excitons, local fields, phonons or spin–orbit coupling", "program": "dft", "known_error": "We have no test on magnets, and in our tests on 54 other crystals with direct gaps over 1.2 eV, it missed the refractive index measured below the gap by 3% on average."}, "notes": ["The onsets share the error of HSE06's gap. In our tests on nine magnetic oxides of copper, HSE06's gap was always wider than the measured one, by 1.4 eV on average.", "The remaining notes are on the crystal's structure and ground state.", "r²SCAN can choose the wrong magnetic order, or give one to a crystal that really has none."], "caution": "Some of these results are doubtful; see the notes after them.", "values": {"refractive_index_at_long_wavelengths": 1.88, "electronic_permittivity": 3.54, "refractive_index_at_589_nm": 1.92, "refractive_index_at_589_nm_by_polarisation": {"at 35° from c": 1.87, "at 19° from a": 1.92, "along b": 1.96}, "birefringence_at_long_wavelengths": 0.085, "birefringence_at_589_nm": 0.095, "abbe_number": 36, "onset_of_direct_absorption_at_1_per_μm_eV": 4.57, "onset_above_band_gap_eV": 0.15, "onset_of_direct_absorption_at_10_per_μm_eV": 4.86, "direct_absorption_at_589_nm_per_μm": 0, "efficiency_of_an_ideal_solar_cell_0.5_μm_thick_by_direct_absorption_percent": 0.0}, "structure": {"cell": {"a": 3.69, "b": 9.606, "c": 5.219, "beta": 106.03}, "sites": [["Cu", "2a", 0, 0, 0], ["W", "2e", 0.2136, 0.25, 0.5305], ["O", "2e", 0.7441, 0.25, 0.6144], ["O", "4f", 0.1244, 0.1094, 0.3081], ["F", "4f", 0.3414, 0.1105, 0.8558]], "relaxed_in": "r²SCAN", "starting_structure": "a calculated one from the Materials Project"}, "ground_state": {"method": "r²SCAN", "program": "dft", "energy_above_hull_meV_per_atom": 0, "magnetic_order": "antiferromagnetic"}, "notes_on_the_results": {"notes": ["Every transition is moved up by 2.60 eV, which makes the least direct gap 4.52 eV, as in HSE06. The band gap in HSE06 is 4.42 eV, and without phonons nothing is absorbed between the two.", "The transition across r²SCAN's least direct gap is forbidden or nearly so: its Kane energy 2|p|²/m is under 0.01 eV. The first transition at that point whose mean Kane energy is 1 eV or more lies 2.86 eV higher.", "Some polarisation reaches 1 per μm at 4.56 eV, and at 4.76 eV all of them do, a spread of 0.20 eV.", "Up to 12 eV, the mean ε₂, smoothed, has peaks of 0.88 at 5.0 eV and 7.2 at 7.8 eV.", "The shift exceeds the gap that it corrects, so the strength of the absorption near the edge is uncertain. Where that absorption is strong, the index is uncertain too, even at long wavelengths. In a magnet one shift for all transitions is crude, and those within an ion's own shell, which colour many such crystals, are missing. If p, d or f levels of W form a band edge, spin–orbit coupling mixes them, which can brighten a weak or forbidden transition, though not one that parity forbids, and can shrink the spread between polarisations.", "The remaining notes are on the crystal's structure and ground state.", "Without a U, the gap in r²SCAN of a compound with moments on an open d shell can be several times too narrow."]}, "run_times": {"this_property": ["HSE06 single point with band energies (28 atoms, 24 k-points, bands at 2 k-points, spin-polarised): 4.2 min on 16 vCPUs (AMD EPYC).", "r²SCAN single point with independent-particle optics, 2 runs (28 atoms, 108 k-points, spin-polarised): 47 s (1 k-point for the optics, 59 empty bands) and 13 min (99 empty bands) on 16 vCPUs (AMD EPYC).", "Together these used 4.8 vCPU-hours."]}}